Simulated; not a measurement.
{"material": "amorphous Al₀.₆Hf₀.₄O₁.₂₄N₀.₃₁ on GaN", "family": "amorphous insulators on GaN and silicon carbide", "design": {"channel": "GaN", "host": "Al", "guest": "Hf", "share": 0.4, "nitrogen": 0.2}, "what": "one cell of amorphous Al₀.₆Hf₀.₄O₁.₂₄N₀.₃₁", "formula": "Al27Hf18N13O57", "method": "Quenched from the melt with the learned potential PET-MAD, which also gave the vibrations, and relaxed with its cell in r²SCAN (our DFT code). The gap with vibrations is from one snapshot, so its difference from the gap at rest is noisy. A gap is at Γ. It passes over one filled level for every 20 anions, and up to as many empty ones that are spread over fewer than ten atoms. The optical permittivity is from r²SCAN in VASP.", "check_against_measurements": {"summary": "Barriers for holes were compared with 18 photoemission values from three groups, mostly of simple oxides on GaN. A change of insulator within one group's values was 0.63 eV off, against 1.03 eV for predicting no change, but among the metal oxides alone it was hardly better than predicting no change. Barriers for electrons failed the same check (1.6 eV off, no better than no change), and oxynitrides, the interface's own dipole and the other properties are unchecked.", "properties": {"barrier for holes": {"bar": "missed, with an error in a change of 0.63 eV, where 0.5 was allowed and predicting no change gives 1.03", "least_change_taken_as_resolved": "0.65 eV"}}, "failed": {"barrier for electrons": "an error in a change of 1.63 eV, against a bar of 0.50 and 1.60 for predicting no change"}}, "known_limit": "Against 12 measured cases on GaN and SiC, ten of this method's conduction edges were within about 0.8 eV, as often high as low. MgO's was about 3 eV too low, and that of an oxide of Al and Ti 1.5 eV too high. So a change in the barrier for electrons between insulators was no better than predicting none.", "caveats": ["By our own rule, a cell is partly crystallised if its cations' strongest Bragg peak is over half a perfect crystal's. Glassy ones have 0.15 to 0.4 of it, and some lie between.", "The hybrid's gaps of these glasses can miss those of real films by about 2 eV either way. Silica's is 9.9 eV against a measured 8.9 (Afanas'ev and Stesmans, 2000), and MgO's barriers on GaN are 2.3 eV for holes and 0.1 for electrons, against a measured 1.2 and 2.8 (Supardan and colleagues, 2019)."], "quench_ps": 14.7, "partly_crystallised": false, "density_g_cm3": 5.876, "optical_permittivity_zz": 3.636, "gap_ev": {"r2scan": 3.713, "hse06": 4.558, "dielectric_dependent_pbe0": 5.512, "dielectric_dependent_pbe0_with_vibrations": 5.138}, "cations": {"Al": {"anions_around": 4.296, "median_bond_angstrom": 1.804}, "Hf": {"anions_around": 6.056, "median_bond_angstrom": 2.115}}, "largest_force_left_ev_angstrom": 0.039, "structure_from_learned_potential": {"lattice_angstrom": [[11.254, 0.0, 0.0], [0.0, 11.254, 0.0], [0.0, 0.0, 11.254]], "sites_fractional": [["N", 0.826, 0.0932, 0.7756], ["Hf", 0.6065, 0.0158, 0.1444], ["Hf", 0.2366, 0.2547, 0.8279], ["O", 0.9923, 0.1198, 0.9909], ["O", 0.9546, 0.79, 0.6058], ["N", 0.2789, 0.5685, 0.6843], ["O", 0.2935, 0.662, 0.4748], ["Al", 0.6711, 0.4616, 0.316], ["O", 0.1949, 0.8319, 0.6316], ["O", 0.9791, 0.2945, 0.1848], ["N", 0.6683, 0.8674, 0.215], ["O", 0.7525, 0.357, 0.4032], ["O", 0.4143, 0.5729, 0.3015], ["O", 0.1803, 0.0399, 0.1987], ["O", 0.6092, 0.7235, 0.8425], ["Hf", 0.3519, 0.1818, 0.5892], ["Hf", 0.7137, 0.99, 0.8836], ["O", 0.2213, 0.2727, 0.0082], ["O", 0.8201, 0.6075, 0.7495], ["Hf", 0.1013, 0.3253, 0.3057], ["Al", 0.0549, 0.6387, 0.2883], ["Al", 0.0876, 0.0132, 0.0734], ["Hf", 0.3724, 0.2588, 0.1072], ["Hf", 0.3319, 0.6431, 0.1576], ["Al", 0.6223, 0.2674, 0.9176], ["O", 0.8852, 0.2874, 0.6212], ["Al", 0.4628, 0.0114, 0.8425], ["Al", 0.7129, 0.5842, 0.5309], ["Al", 0.1549, 0.5658, 0.785], ["O", 0.5541, 0.359, 0.2818], ["N", 0.4603, 0.239, 0.4558], ["O", 0.6432, 0.59, 0.3914], ["O", 0.749, 0.274, 0.0182], ["O", 0.031, 0.9702, 0.761], ["N", 0.3564, 0.8266, 0.1289], ["Al", 0.2978, 0.7158, 0.6257], ["O", 0.915, 0.6633, 0.2175], ["O", 0.1276, 0.5023, 0.3228], ["O", 0.0514, 0.5534, 0.6617], ["Hf", 0.0503, 0.2126, 0.5617], ["O", 0.7188, 0.9331, 0.5476], ["Al", 0.951, 0.0064, 0.3773], ["N", 0.0115, 0.5206, 0.0307], ["O", 0.0153, 0.8761, 0.0862], ["Al", 0.6411, 0.3245, 0.1339], ["N", 0.7706, 0.0109, 0.0488], ["N", 0.5184, 0.3311, 0.0257], ["O", 0.5767, 0.9426, 0.7387], ["Hf", 0.626, 0.2168, 0.3976], ["Al", 0.4364, 0.8163, 0.9913], ["Al", 0.7021, 0.4796, 0.765], ["Al", 0.5721, 0.7829, 0.7013], ["O", 0.7257, 0.4572, 0.1737], ["O", 0.7132, 0.4503, 0.6096], ["O", 0.6901, 0.186, 0.2158], ["Hf", 0.2158, 0.9477, 0.7927], ["O", 0.0061, 0.3703, 0.4647], ["Al", 0.4106, 0.4719, 0.6803], ["Al", 0.4628, 0.967, 0.417], ["O", 0.534, 0.506, 0.7777], ["O", 0.2745, 0.4957, 0.0807], ["O", 0.464, 0.493, 0.5304], ["Hf", 0.1616, 0.5227, 0.5139], ["N", 0.8493, 0.7249, 0.0066], ["O", 0.6462, 0.7026, 0.5919], ["Al", 0.6083, 0.0255, 0.6059], ["Al", 0.5541, 0.5872, 0.9112], ["O", 0.5353, 0.8288, 0.4117], ["O", 0.3297, 0.9787, 0.3463], ["O", 0.8668, 0.566, 0.5077], ["O", 0.0708, 0.68, 0.4393], ["O", 0.7935, 0.8521, 0.7941], ["Hf", 0.4765, 0.6634, 0.4528], ["O", 0.4413, 0.7601, 0.6231], ["Al", 0.7719, 0.7082, 0.8643], ["O", 0.0709, 0.1584, 0.3748], ["Hf", 0.3847, 0.3871, 0.3931], ["O", 0.599, 0.0375, 0.3658], ["O", 0.6992, 0.3239, 0.7938], ["Hf", 0.842, 0.8623, 0.1633], ["O", 0.582, 0.1252, 0.8652], ["O", 0.0865, 0.9249, 0.4065], ["O", 0.4551, 0.6554, 0.0069], ["Hf", 0.8764, 0.9448, 0.6576], ["N", 0.2372, 0.3543, 0.4991], ["Al", 0.9248, 0.6382, 0.6353], ["O", 0.1314, 0.6967, 0.8694], ["N", 0.0895, 0.2045, 0.7439], ["Al", 0.0865, 0.8134, 0.5156], ["O", 0.3637, 0.3226, 0.7134], ["Al", 0.6885, 0.8908, 0.3808], ["O", 0.9239, 0.0407, 0.2254], ["O", 0.8479, 0.8846, 0.3611], ["O", 0.1538, 0.6892, 0.1754], ["O", 0.5471, 0.9341, 0.9755], ["O", 0.9363, 0.0643, 0.5295], ["Al", 0.9861, 0.1082, 0.8304], ["Al", 0.1866, 0.0437, 0.3709], ["Hf", 0.8654, 0.1716, 0.1138], ["Al", 0.3262, 0.9748, 0.1814], ["O", 0.4585, 0.0262, 0.5602], ["Al", 0.8541, 0.4023, 0.5188], ["O", 0.21, 0.1002, 0.5281], ["N", 0.4316, 0.0935, 0.1387], ["Hf", 0.8451, 0.5563, 0.076], ["O", 0.2821, 0.3101, 0.2572], ["O", 0.3727, 0.8678, 0.8522], ["O", 0.6661, 0.1698, 0.5813], ["Hf", 0.0491, 0.7093, 0.0232], ["Al", 0.766, 0.2224, 0.6943], ["O", 0.7059, 0.5375, 0.928], ["N", 0.3318, 0.0925, 0.7731], ["Al", 0.1511, 0.4341, 0.0123], ["O", 0.1844, 0.9897, 0.9545], ["O", 0.1705, 0.4297, 0.8569]]}, "structure_after_r2scan": {"lattice_angstrom": [[11.275, -0.053, -0.261], [-0.053, 11.162, -0.15], [-0.261, -0.15, 11.314]], "sites_fractional": [["N", 0.8265, 0.0934, 0.7749], ["Hf", 0.6047, 0.0121, 0.1403], ["Hf", 0.245, 0.2572, 0.8283], ["O", 0.9892, 0.1191, 0.9929], ["O", 0.9526, 0.787, 0.6055], ["N", 0.281, 0.574, 0.6891], ["O", 0.2911, 0.6605, 0.4794], ["Al", 0.6675, 0.4597, 0.3133], ["O", 0.1924, 0.8342, 0.6326], ["O", 0.9767, 0.2922, 0.1903], ["N", 0.6691, 0.8639, 0.2108], ["O", 0.7486, 0.3557, 0.4034], ["O", 0.4099, 0.5786, 0.3022], ["O", 0.1774, 0.0459, 0.1987], ["O", 0.6142, 0.7274, 0.8439], ["Hf", 0.3567, 0.1851, 0.5869], ["Hf", 0.7163, 0.9922, 0.8803], ["O", 0.228, 0.275, 0.0063], ["O", 0.8216, 0.6061, 0.7523], ["Hf", 0.1035, 0.3205, 0.3112], ["Al", 0.0597, 0.6371, 0.2887], ["Al", 0.092, 0.0152, 0.0653], ["Hf", 0.3795, 0.2653, 0.1127], ["Hf", 0.3353, 0.6505, 0.1556], ["Al", 0.6244, 0.2691, 0.914], ["O", 0.8896, 0.286, 0.6241], ["Al", 0.4652, 0.0117, 0.8367], ["Al", 0.7072, 0.575, 0.5344], ["Al", 0.159, 0.5675, 0.7864], ["O", 0.5478, 0.3552, 0.273], ["N", 0.4602, 0.2435, 0.4534], ["O", 0.6359, 0.5845, 0.3944], ["O", 0.7498, 0.2719, 0.0202], ["O", 0.0256, 0.965, 0.7657], ["N", 0.3515, 0.8342, 0.1196], ["Al", 0.2996, 0.7215, 0.6297], ["O", 0.9194, 0.664, 0.2184], ["O", 0.1233, 0.4985, 0.3244], ["O", 0.0527, 0.5543, 0.6624], ["Hf", 0.0492, 0.2088, 0.5635], ["O", 0.715, 0.9297, 0.5474], ["Al", 0.9495, 0.0045, 0.3817], ["N", 0.0125, 0.5158, 0.034], ["O", 0.0171, 0.8805, 0.0848], ["Al", 0.643, 0.32, 0.1315], ["N", 0.7678, 0.0046, 0.0494], ["N", 0.5187, 0.3257, 0.0194], ["O", 0.5782, 0.9423, 0.736], ["Hf", 0.6212, 0.2154, 0.3951], ["Al", 0.427, 0.821, 0.9835], ["Al", 0.702, 0.4792, 0.7665], ["Al", 0.5772, 0.7827, 0.702], ["O", 0.7249, 0.4574, 0.1755], ["O", 0.7126, 0.4427, 0.6126], ["O", 0.6904, 0.1841, 0.214], ["Hf", 0.213, 0.9627, 0.7851], ["O", 0.0058, 0.3681, 0.4692], ["Al", 0.4102, 0.4764, 0.6805], ["Al", 0.4635, 0.966, 0.4126], ["O", 0.537, 0.5084, 0.7776], ["O", 0.278, 0.5026, 0.0758], ["O", 0.4628, 0.4968, 0.535], ["Hf", 0.1601, 0.5241, 0.5164], ["N", 0.8549, 0.722, 0.0093], ["O", 0.642, 0.696, 0.5939], ["Al", 0.6098, 0.0259, 0.6063], ["Al", 0.5579, 0.5943, 0.9113], ["O", 0.5343, 0.8268, 0.4062], ["O", 0.327, 0.9773, 0.3438], ["O", 0.8607, 0.5623, 0.5128], ["O", 0.0676, 0.6762, 0.4412], ["O", 0.7937, 0.8506, 0.7922], ["Hf", 0.4749, 0.6651, 0.4585], ["O", 0.4429, 0.7663, 0.6222], ["Al", 0.7761, 0.7088, 0.8662], ["O", 0.0665, 0.1528, 0.3795], ["Hf", 0.3812, 0.3907, 0.3936], ["O", 0.5978, 0.0351, 0.3622], ["O", 0.7049, 0.3245, 0.797], ["Hf", 0.8425, 0.8603, 0.1647], ["O", 0.587, 0.1253, 0.8581], ["O", 0.0843, 0.9205, 0.4061], ["O", 0.4564, 0.6618, 0.0015], ["Hf", 0.8731, 0.9402, 0.6574], ["N", 0.2387, 0.3544, 0.4946], ["Al", 0.924, 0.636, 0.6405], ["O", 0.1292, 0.6921, 0.8778], ["N", 0.0979, 0.1911, 0.7456], ["Al", 0.0804, 0.8125, 0.5166], ["O", 0.364, 0.3278, 0.7125], ["Al", 0.6871, 0.8879, 0.3774], ["O", 0.9149, 0.0383, 0.2325], ["O", 0.8458, 0.8817, 0.3661], ["O", 0.1585, 0.6898, 0.1828], ["O", 0.5407, 0.9386, 0.9706], ["O", 0.938, 0.0596, 0.5342], ["Al", 0.9878, 0.1071, 0.833], ["Al", 0.1843, 0.0387, 0.3705], ["Hf", 0.8641, 0.1664, 0.1168], ["Al", 0.3232, 0.9822, 0.18], ["O", 0.4612, 0.0291, 0.5552], ["Al", 0.8555, 0.3987, 0.5206], ["O", 0.213, 0.0982, 0.5291], ["N", 0.4316, 0.0989, 0.1442], ["Hf", 0.8482, 0.5512, 0.0779], ["O", 0.2767, 0.3135, 0.2546], ["O", 0.365, 0.8704, 0.8422], ["O", 0.6682, 0.1697, 0.5786], ["Hf", 0.0501, 0.7095, 0.0274], ["Al", 0.7691, 0.2254, 0.6944], ["O", 0.708, 0.5392, 0.9296], ["N", 0.3406, 0.0992, 0.7695], ["Al", 0.1531, 0.4338, 0.0087], ["O", 0.1878, 0.003, 0.9493], ["O", 0.1704, 0.4294, 0.854]]}, "run_times": ["r²SCAN and HSE06 on the channel's crystal in our DFT code (4 atoms): 11 s on 16 vCPUs (Intel Xeon).", "melt, quench and vibrations of the glass with PET-MAD, 6 runs (115 atoms): 997 to 3,422 s each on 4 vCPUs (AMD EPYC, Intel Xeon).", "r²SCAN relaxation of the glass in our DFT code, 6 runs (115 atoms): 173 to 514 s each on 16 vCPUs (AMD EPYC, Intel Xeon).", "levels of the glass in our DFT code, once with HSE06 and twice with dielectric-dependent PBE0, 6 runs (115 atoms): 279 to 672 s each on 16 vCPUs (AMD EPYC, Intel Xeon).", "melt and quench of the insulator on the channel with PET-MAD, 10 runs (296 atoms): 812 to 3,243 s each on 16 vCPUs (AMD EPYC, Intel Xeon).", "r²SCAN relaxation of the stack in our DFT code, 10 runs (386 atoms): 370 to 688 s each on 16 vCPUs (AMD EPYC, Intel Xeon)."]}